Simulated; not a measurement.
{"material": "amorphous Mg₀.₇Ta₀.₃O₁.₄₅ on monolayer MoS₂", "family": "amorphous insulators on monolayer channels", "design": {"channel": "MoS2", "host": "Mg", "guest": "Ta", "share": 0.3, "nitrogen": 0}, "what": "one periodic stack of amorphous Mg₀.₇Ta₀.₃O₁.₄₅ and monolayer MoS₂, with two interfaces", "formula": "Mg37Mo12Ta16H8O81S24", "method": "A stack is periodic, with one perfect trigonal prismatic sheet of 12 formula units between the two faces of a film of the insulator. The film was melted and quenched alone by the learned potential PET-MAD, with every mass set to 25 u, and four hydrogens on each face, which extra anions balance (two H₂O in an oxide). Restraints kept it within 21 Å, the anions apart, and each hydrogen on an anion near its face. That potential, with D3's dispersion, laid the sheet on the film and set the stack's height. Then r²SCAN+rVV10 relaxed its atoms for up to about eight steps at Γ, and r²SCAN at one other k-point lined up the sheet and the film's middle by the potentials at their atoms. The insulator's edges are medians over 6 cells of the glass alone, which PET-MAD quenched and r²SCAN relaxed. They are from PBE0 with 1/ε∞ of exact exchange, in one snapshot of PET-MAD's zero-point and 300 K vibrations. The sheet is cut from the 2H crystal, as r²SCAN+rVV10 relaxes that. Its edges are the free sheet's in HSE06, each moved as spin–orbit coupling moves r²SCAN's. The code is our DFT code, but for the crystal, the spin–orbit shifts and the glass's ε∞, which are VASP's.", "check_against_measurements": {"summary": "This method failed its check, against 20 barriers for holes by photoemission on MoS₂ and WS₂ of one or more layers. A change of insulator was 1.31 eV off (root mean square), where 0.5 was allowed and predicting no change gives 1.28. The values were 1.0 eV off, and the worst, one each of TiO₂ and ZnO, 2.5 eV. Three changes of channel on silica were 0.95 eV off, against 0.57. Six conduction edges by internal photoemission were from 0.4 eV too low to 1.4 eV too high. These figures are from before hydrogen was tethered to the anions in the melt. The channel's gap, which the barrier for electrons subtracts, is unchecked, as are the density, the permittivity and the bonds.", "properties": {}}, "caveats": ["The barriers rest on the dipoles of the film's faces, which the potential and the assumed amount of hydrogen set, and the standard errors leave that out. The potential feels no long-range field, and nothing keeps a film unpolarised. So a stack's barriers are for the film's middle, between faces whose own can differ by 2 eV. An insulator that is grown on a sheet may meet it quite differently, and its screening of the sheet's gap isn't included.", "A stack has a gap if r²SCAN gives it over 0.3 eV at its one k-point. The others are averaged in, and the mean is unsound if they are the majority.", "By our own rule, a cell is partly crystallised if its cations' strongest Bragg peak is over half a perfect crystal's. Glassy ones have 0.15 to 0.4 of it, and some lie between.", "The hybrid's gaps of these glasses can miss those of real films by about 2 eV either way. Silica's is 9.9 eV against a measured 8.9 (Afanas'ev and Stesmans, 2000).", "The quick quench leaves defects in some films, such as molecules of water, or silicon with under four anions."], "this_stack": {"electron_barrier_ev": 2.664, "hole_barrier_ev": 1.49, "r2scan_gap_at_one_k_point_ev": 1.992}, "mean_of_all_stacks": {"electron_barrier_ev": 2.733, "hole_barrier_ev": 1.422, "percent_with_a_gap": 100.0}, "partly_crystallised": false, "strongest_bragg_peak_of_the_cations": 0.272, "closest_pair_across_without_hydrogen": {"atoms": "S–O", "angstrom": 2.95}, "hydrogens_on_no_anion": 0, "oxygens_with_two_or_more_hydrogens": 0, "quench_ps": 15.3, "structure_from_learned_potential": {"lattice_angstrom": [[11.0, 0.0, 0.0], [-5.5, 9.526, 0.0], [0.0, 0.0, 25.637]], "sites_fractional": [["Mo", 0.1788, 0.6687, 0.0602], ["S", 0.8457, 0.3358, 0.9993], ["S", 0.8467, 0.3389, 0.1203], ["Mo", 0.3455, 0.0021, 0.0603], ["S", 0.0133, 0.6699, 0.9992], ["S", 0.0123, 0.6691, 0.1205], ["Mo", 0.1803, 0.1698, 0.0598], ["S", 0.8458, 0.8354, 0.9999], ["S", 0.8463, 0.8349, 0.1213], ["Mo", 0.346, 0.5025, 0.0601], ["S", 0.0127, 0.1687, 0.9994], ["S", 0.0159, 0.1708, 0.1204], ["Mo", 0.5117, 0.8341, 0.0609], ["S", 0.1796, 0.5028, 0.9993], ["S", 0.1793, 0.5028, 0.1207], ["Mo", 0.5124, 0.3363, 0.0599], ["S", 0.1789, 0.0025, 0.9996], ["S", 0.179, 0.0029, 0.1205], ["Mo", 0.6792, 0.6687, 0.0604], ["S", 0.3461, 0.3363, 0.9993], ["S", 0.3463, 0.3361, 0.1206], ["Mo", 0.848, 0.002, 0.061], ["S", 0.5131, 0.6698, 0.9998], ["S", 0.5123, 0.6683, 0.1212], ["Mo", 0.6795, 0.1707, 0.0606], ["S", 0.3474, 0.8355, 0.0001], ["S", 0.3449, 0.8354, 0.1212], ["Mo", 0.8459, 0.5036, 0.0595], ["S", 0.5124, 0.1681, 0.9994], ["S", 0.5123, 0.1703, 0.1208], ["Mo", 0.0123, 0.8353, 0.0602], ["S", 0.6786, 0.5029, 0.9992], ["S", 0.6791, 0.502, 0.1205], ["Mo", 0.0132, 0.3366, 0.0599], ["S", 0.6813, 0.0029, 0.0019], ["S", 0.6783, 0.0022, 0.1209], ["O", 0.0699, 0.5576, 0.363], ["O", 0.7786, 0.1554, 0.5685], ["Mg", 0.1417, 0.6712, 0.3006], ["O", 0.0332, 0.2147, 0.7137], ["Mg", 0.0489, 0.8963, 0.3423], ["O", 0.4962, 0.5168, 0.7618], ["O", 0.5423, 0.2267, 0.868], ["O", 0.6369, 0.7392, 0.5796], ["O", 0.0723, 0.5639, 0.6993], ["Mg", 0.6683, 0.8487, 0.8586], ["O", 0.814, 0.1789, 0.3205], ["O", 0.7897, 0.255, 0.4223], ["O", 0.9616, 0.3862, 0.5185], ["Mg", 0.1471, 0.6414, 0.432], ["Mg", 0.9647, 0.1523, 0.3501], ["O", 0.094, 0.2125, 0.4115], ["Mg", 0.0781, 0.3218, 0.4681], ["O", 0.6727, 0.6995, 0.6894], ["O", 0.5316, 0.0942, 0.2855], ["Mg", 0.2835, 0.989, 0.4387], ["Mg", 0.6846, 0.0554, 0.2649], ["Ta", 0.2754, 0.3125, 0.5893], ["O", 0.1108, 0.7848, 0.6408], ["O", 0.3166, 0.6547, 0.3151], ["O", 0.3376, 0.4773, 0.6272], ["O", 0.1067, 0.9624, 0.482], ["O", 0.6899, 0.3114, 0.5136], ["Ta", 0.0372, 0.0972, 0.6614], ["Ta", 0.2236, 0.775, 0.6971], ["Mg", 0.4216, 0.173, 0.6753], ["Mg", 0.7425, 0.8739, 0.7304], ["O", 0.332, 0.6827, 0.5412], ["O", 0.2503, 0.8863, 0.8871], ["O", 0.6787, 0.4216, 0.7786], ["Ta", 0.4168, 0.63, 0.79], ["O", 0.6884, 0.5937, 0.4254], ["Mg", 0.9309, 0.3329, 0.599], ["Ta", 0.8458, 0.2039, 0.7345], ["O", 0.3079, 0.8293, 0.4491], ["Ta", 0.0969, 0.9001, 0.5493], ["O", 0.2476, 0.2007, 0.6672], ["O", 0.8434, 0.6018, 0.7121], ["O", 0.4535, 0.3202, 0.4272], ["Mg", 0.951, 0.5594, 0.763], ["O", 0.5967, 0.9658, 0.887], ["O", 0.5637, 0.8028, 0.3756], ["Mg", 0.7346, 0.787, 0.3911], ["O", 0.2168, 0.0377, 0.379], ["Mg", 0.945, 0.5961, 0.6527], ["O", 0.9474, 0.9274, 0.6956], ["O", 0.5648, 0.1605, 0.6308], ["O", 0.3615, 0.735, 0.7421], ["O", 0.2796, 0.9249, 0.554], ["O", 0.6833, 0.3943, 0.3528], ["O", 0.6669, 0.159, 0.7666], ["Mg", 0.2223, 0.5112, 0.6864], ["O", 0.3833, 0.4472, 0.3554], ["O", 0.2459, 0.4522, 0.7586], ["Ta", 0.5559, 0.2308, 0.7976], ["O", 0.8954, 0.8116, 0.5651], ["O", 0.2791, 0.615, 0.8384], ["Mg", 0.3053, 0.3611, 0.2846], ["O", 0.2998, 0.6973, 0.6463], ["Mg", 0.2549, 0.9972, 0.7718], ["Ta", 0.3672, 0.0575, 0.3201], ["O", 0.4362, 0.5403, 0.2513], ["O", 0.9075, 0.1326, 0.488], ["O", 0.0501, 0.2574, 0.8528], ["O", 0.5931, 0.8504, 0.2653], ["Mg", 0.1043, 0.4367, 0.8185], ["O", 0.5941, 0.8137, 0.7852], ["Mg", 0.4516, 0.0196, 0.8811], ["O", 0.1143, 0.0698, 0.5846], ["O", 0.0423, 0.6889, 0.5425], ["O", 0.0137, 0.5678, 0.8382], ["O", 0.8753, 0.9359, 0.8692], ["O", 0.0651, 0.2611, 0.6093], ["Mg", 0.1994, 0.476, 0.3617], ["Ta", 0.9892, 0.0828, 0.8263], ["Mg", 0.9609, 0.3212, 0.2708], ["O", 0.5278, 0.9076, 0.5922], ["Ta", 0.8877, 0.5119, 0.5183], ["Ta", 0.6996, 0.7017, 0.5174], ["O", 0.2081, 0.5059, 0.4389], ["O", 0.9134, 0.9515, 0.3681], ["Mg", 0.2716, 0.2407, 0.3865], ["Mg", 0.4877, 0.9032, 0.4118], ["O", 0.9265, 0.695, 0.3325], ["Mg", 0.8845, 0.5271, 0.3756], ["O", 0.8471, 0.0481, 0.7768], ["O", 0.141, 0.7815, 0.7653], ["O", 0.59, 0.0084, 0.4783], ["O", 0.9381, 0.5758, 0.4505], ["Mg", 0.6358, 0.3484, 0.5957], ["O", 0.8422, 0.1771, 0.2198], ["Ta", 0.7543, 0.1813, 0.4876], ["Mg", 0.7935, 0.8081, 0.6301], ["O", 0.4405, 0.3119, 0.5673], ["Mg", 0.2136, 0.7286, 0.5834], ["O", 0.6404, 0.6376, 0.3298], ["Mg", 0.4216, 0.8808, 0.5202], ["O", 0.1445, 0.0904, 0.7921], ["Mg", 0.3326, 0.5483, 0.4951], ["Mg", 0.5364, 0.3911, 0.4962], ["O", 0.2133, 0.8825, 0.3], ["Mg", 0.2689, 0.2846, 0.7482], ["O", 0.516, 0.5709, 0.4979], ["O", 0.7264, 0.5436, 0.5312], ["Mg", 0.5166, 0.9416, 0.7546], ["Mg", 0.9332, 0.0955, 0.559], ["O", 0.9362, 0.3657, 0.771], ["O", 0.8535, 0.4608, 0.5989], ["O", 0.8486, 0.0103, 0.6256], ["Mg", 0.6736, 0.207, 0.3563], ["O", 0.3512, 0.2157, 0.304], ["O", 0.4215, 0.0062, 0.8049], ["O", 0.4689, 0.0618, 0.3839], ["O", 0.3474, 0.9729, 0.7017], ["O", 0.1161, 0.3131, 0.3067], ["O", 0.7856, 0.8474, 0.4689], ["O", 0.6647, 0.9896, 0.6973], ["Ta", 0.5707, 0.4681, 0.3767], ["Ta", 0.6462, 0.5265, 0.7185], ["O", 0.0264, 0.5179, 0.2511], ["O", 0.5712, 0.3926, 0.6669], ["Ta", 0.5046, 0.702, 0.3088], ["Ta", 0.6593, 0.0596, 0.6276], ["Mg", 0.4465, 0.6925, 0.6021], ["O", 0.4046, 0.2133, 0.7547], ["Mg", 0.9727, 0.0195, 0.442], ["O", 0.832, 0.2523, 0.6668], ["O", 0.2271, 0.3492, 0.5244], ["O", 0.5247, 0.6447, 0.8593], ["Mg", 0.1991, 0.7415, 0.8352], ["H", 0.9977, 0.5343, 0.2178], ["H", 0.4921, 0.5592, 0.2204], ["H", 0.8685, 0.1588, 0.1865], ["H", 0.8393, 0.6759, 0.3162], ["H", 0.6553, 0.0138, 0.9166], ["H", 0.9452, 0.5326, 0.8655], ["H", 0.4642, 0.6014, 0.8887], ["H", 0.1935, 0.8693, 0.9175]]}, "structure_after_r2scan": {"lattice_angstrom": [[11.0, 0.0, 0.0], [-5.5, 9.526, 0.0], [0.0, 0.0, 25.637]], "sites_fractional": [["Mo", 0.2176, 0.6737, 0.0626], ["S", 0.884, 0.3403, 0.0009], ["S", 0.8837, 0.3422, 0.1227], ["Mo", 0.3841, 0.0067, 0.0631], ["S", 0.0515, 0.6749, 0.0014], ["S", 0.0501, 0.6733, 0.1232], ["Mo", 0.2179, 0.1745, 0.063], ["S", 0.8847, 0.841, 0.0017], ["S", 0.8836, 0.8398, 0.1237], ["Mo", 0.3839, 0.507, 0.0625], ["S", 0.0509, 0.1737, 0.0018], ["S", 0.0514, 0.175, 0.1235], ["Mo", 0.5501, 0.8396, 0.0624], ["S", 0.2174, 0.5073, 0.0014], ["S", 0.2173, 0.507, 0.1236], ["Mo", 0.5505, 0.3401, 0.0623], ["S", 0.2177, 0.0085, 0.0024], ["S", 0.2175, 0.0073, 0.124], ["Mo", 0.7174, 0.6739, 0.0623], ["S", 0.3836, 0.3402, 0.0016], ["S", 0.385, 0.3413, 0.1237], ["Mo", 0.8846, 0.0069, 0.0629], ["S", 0.5505, 0.6737, 0.0013], ["S", 0.5508, 0.6735, 0.1234], ["Mo", 0.7177, 0.1741, 0.0624], ["S", 0.3842, 0.8403, 0.0019], ["S", 0.384, 0.8397, 0.1239], ["Mo", 0.8837, 0.5073, 0.0616], ["S", 0.5499, 0.1724, 0.0016], ["S", 0.5516, 0.1741, 0.1236], ["Mo", 0.0507, 0.8409, 0.0628], ["S", 0.7164, 0.507, 0.001], ["S", 0.7174, 0.507, 0.123], ["Mo", 0.0504, 0.341, 0.0623], ["S", 0.719, 0.0069, 0.0023], ["S", 0.7153, 0.0056, 0.1228], ["O", 0.0649, 0.5648, 0.3605], ["O", 0.7665, 0.155, 0.568], ["Mg", 0.1398, 0.6724, 0.2969], ["O", 0.0186, 0.2098, 0.7133], ["Mg", 0.041, 0.8999, 0.3399], ["O", 0.4909, 0.52, 0.7628], ["O", 0.5309, 0.2217, 0.8697], ["O", 0.6241, 0.7362, 0.5779], ["O", 0.0645, 0.5617, 0.7003], ["Mg", 0.6578, 0.8464, 0.8594], ["O", 0.8045, 0.1822, 0.3189], ["O", 0.7818, 0.2545, 0.4219], ["O", 0.9515, 0.3871, 0.5182], ["Mg", 0.1385, 0.6439, 0.4307], ["Mg", 0.9552, 0.154, 0.3489], ["O", 0.0793, 0.213, 0.4114], ["Mg", 0.0641, 0.3229, 0.4682], ["O", 0.6642, 0.6966, 0.6884], ["O", 0.5207, 0.0856, 0.2801], ["Mg", 0.2846, 0.9989, 0.433], ["Mg", 0.679, 0.0554, 0.2635], ["Ta", 0.2625, 0.3111, 0.5883], ["O", 0.098, 0.7798, 0.6419], ["O", 0.3095, 0.6485, 0.3105], ["O", 0.325, 0.4763, 0.6262], ["O", 0.1022, 0.9689, 0.4777], ["O", 0.6808, 0.3141, 0.5132], ["Ta", 0.0261, 0.095, 0.6604], ["Ta", 0.2137, 0.7731, 0.6969], ["Mg", 0.4107, 0.1709, 0.6757], ["Mg", 0.7307, 0.8717, 0.7296], ["O", 0.3163, 0.6826, 0.5401], ["O", 0.2481, 0.8742, 0.8923], ["O", 0.6617, 0.4185, 0.7807], ["Ta", 0.407, 0.628, 0.7903], ["O", 0.6777, 0.5943, 0.4249], ["Mg", 0.921, 0.3317, 0.5984], ["Ta", 0.8335, 0.2015, 0.7344], ["O", 0.2991, 0.8334, 0.4462], ["Ta", 0.0874, 0.9044, 0.5451], ["O", 0.2366, 0.1996, 0.6676], ["O", 0.8335, 0.5967, 0.7147], ["O", 0.4462, 0.317, 0.4284], ["Mg", 0.9487, 0.5605, 0.7639], ["O", 0.5937, 0.9682, 0.8905], ["O", 0.5549, 0.8056, 0.3718], ["Mg", 0.7253, 0.787, 0.3889], ["O", 0.2144, 0.0485, 0.3734], ["Mg", 0.9336, 0.5909, 0.6546], ["O", 0.9359, 0.9239, 0.694], ["O", 0.5533, 0.158, 0.6309], ["O", 0.3519, 0.7308, 0.742], ["O", 0.2673, 0.9251, 0.5532], ["O", 0.6749, 0.3953, 0.3524], ["O", 0.6537, 0.1575, 0.767], ["Mg", 0.2158, 0.5115, 0.6867], ["O", 0.37, 0.4329, 0.3557], ["O", 0.2368, 0.4478, 0.7587], ["Ta", 0.5435, 0.2282, 0.7991], ["O", 0.886, 0.8247, 0.5604], ["O", 0.268, 0.6097, 0.8385], ["Mg", 0.2943, 0.3565, 0.2839], ["O", 0.291, 0.6984, 0.6459], ["Mg", 0.2441, 0.9943, 0.7713], ["Ta", 0.3586, 0.058, 0.3136], ["O", 0.4315, 0.5365, 0.25], ["O", 0.8944, 0.1309, 0.488], ["O", 0.0372, 0.2518, 0.8535], ["O", 0.5924, 0.8508, 0.2611], ["Mg", 0.0929, 0.4312, 0.8191], ["O", 0.5841, 0.8132, 0.786], ["Mg", 0.4444, 0.0157, 0.8821], ["O", 0.1068, 0.0713, 0.5835], ["O", 0.0286, 0.6934, 0.5411], ["O", 0.0056, 0.5657, 0.8394], ["O", 0.8637, 0.9312, 0.8697], ["O", 0.0519, 0.2565, 0.6085], ["Mg", 0.19, 0.4761, 0.3603], ["Ta", 0.9767, 0.0777, 0.8266], ["Mg", 0.9532, 0.3229, 0.2693], ["O", 0.5177, 0.9067, 0.5911], ["Ta", 0.8768, 0.5126, 0.5176], ["Ta", 0.6866, 0.7023, 0.5147], ["O", 0.1968, 0.5056, 0.4374], ["O", 0.9043, 0.9534, 0.3664], ["Mg", 0.2596, 0.2434, 0.3919], ["Mg", 0.4803, 0.9068, 0.4093], ["O", 0.9119, 0.6992, 0.3327], ["Mg", 0.8782, 0.5327, 0.3739], ["O", 0.8353, 0.0463, 0.7774], ["O", 0.1319, 0.778, 0.766], ["O", 0.5778, 0.0098, 0.4771], ["O", 0.9283, 0.5742, 0.4495], ["Mg", 0.6254, 0.3456, 0.5965], ["O", 0.8425, 0.1727, 0.2179], ["Ta", 0.7431, 0.1813, 0.4874], ["Mg", 0.782, 0.8069, 0.6279], ["O", 0.4299, 0.3117, 0.5678], ["Mg", 0.199, 0.7289, 0.5833], ["O", 0.6265, 0.6333, 0.3287], ["Mg", 0.408, 0.8813, 0.5189], ["O", 0.1305, 0.0841, 0.7919], ["Mg", 0.3194, 0.5483, 0.4945], ["Mg", 0.5264, 0.3903, 0.4975], ["O", 0.2029, 0.8808, 0.2962], ["Mg", 0.2528, 0.2763, 0.7473], ["O", 0.5023, 0.5701, 0.4961], ["O", 0.7184, 0.5488, 0.53], ["Mg", 0.5046, 0.9402, 0.7548], ["Mg", 0.9152, 0.0862, 0.5586], ["O", 0.9247, 0.3623, 0.7717], ["O", 0.8446, 0.4621, 0.5985], ["O", 0.8335, 0.008, 0.6261], ["Mg", 0.6654, 0.2089, 0.3564], ["O", 0.3447, 0.2101, 0.2901], ["O", 0.4071, 0.9998, 0.8066], ["O", 0.4613, 0.0643, 0.3793], ["O", 0.3378, 0.9712, 0.7024], ["O", 0.1063, 0.3142, 0.3054], ["O", 0.7709, 0.8481, 0.4658], ["O", 0.6525, 0.9884, 0.6977], ["Ta", 0.5601, 0.4651, 0.3771], ["Ta", 0.637, 0.5243, 0.7189], ["O", 0.0169, 0.5181, 0.2485], ["O", 0.5625, 0.3903, 0.6674], ["Ta", 0.4995, 0.7044, 0.3052], ["Ta", 0.6482, 0.0573, 0.6274], ["Mg", 0.434, 0.6911, 0.6003], ["O", 0.3919, 0.2092, 0.7555], ["Mg", 0.958, 0.0196, 0.441], ["O", 0.8203, 0.2524, 0.6669], ["O", 0.2163, 0.3493, 0.5233], ["O", 0.5135, 0.6441, 0.8608], ["Mg", 0.1919, 0.7398, 0.8359], ["H", 0.9796, 0.535, 0.2173], ["H", 0.5096, 0.5367, 0.233], ["H", 0.8855, 0.1354, 0.1955], ["H", 0.8238, 0.6803, 0.3171], ["H", 0.6709, 0.0405, 0.9099], ["H", 0.9321, 0.5297, 0.865], ["H", 0.4498, 0.6026, 0.8896], ["H", 0.1935, 0.848, 0.9237]]}, "definitions": "The barrier for holes is the channel's valence edge less the insulator's, and that for electrons is the insulator's conduction edge less the channel's. By our own rule, the glass's valence edge passes over one filled level for every 20 anions, which in oxides usually puts it 0.2 to 0.7 eV under the highest, and with nitrogen can put it further. Its conduction edge passes over up to as many empty levels that are spread over fewer than ten atoms.", "run_times": ["r²SCAN and HSE06 on the channel in our DFT code, 2 runs (3 to 12 atoms): 8 to 30 s each on 16 vCPUs (AMD EPYC, Intel Xeon).", "melt, quench and vibrations of the glass with PET-MAD, 6 runs (115 atoms): 2,219 to 2,625 s each on 4 vCPUs (AMD EPYC).", "r²SCAN relaxation of the glass in our DFT code, 6 runs (115 atoms): 159 to 523 s each on 16 vCPUs (AMD EPYC).", "levels of the glass in our DFT code, once with HSE06 and twice with dielectric-dependent PBE0, 6 runs (115 atoms): 299 to 588 s each on 16 vCPUs (AMD EPYC).", "melt and quench of the film with PET-MAD, 16 runs (142 atoms): 859 to 3,323 s each on 4 vCPUs (AMD EPYC, Intel Xeon).", "relaxation of the sheet on the film with PET-MAD and D3, 16 runs (178 atoms): 377 to 754 s each on 4 vCPUs (AMD EPYC, Intel Xeon).", "r²SCAN+rVV10 relaxation of the stack in our DFT code, 16 runs (178 atoms): 63 to 123 s each on 16 vCPUs (AMD EPYC)."]}